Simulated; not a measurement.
{"property": "capture of carriers at a defect's level", "host": "monoclinic ZrO₂", "formula": "ZrO2", "space_group": "P2_1/c", "defect": "N on a site of O", "symbol": "N_O", "level": "(+4/+3)", "lies_on": "site 2 of O's 2 kinds (3 Zr at a mean 2.09 Å in the crystal)", "method": "Every value is calculated by DFT, and not measured, in our plane-wave PAW DFT code. Each is under its method's name: the screened hybrid HSE06; DD-r²SCAN, which is r²SCAN with a share of 1/ε∞ = 0.206 of unscreened exact exchange; the middle-range hybrid HISS; or plain r²SCAN, whose gap is too narrow. The cell has 144 sites, on r²SCAN's lattice, with one mean-value k-point and smooth cutoffs centred on 510 eV (HSE06 and HISS) and 540 eV (DD-r²SCAN and r²SCAN). Each charge's start came from a search of many sites, shapes and spins in r²SCAN and HSE06, on an earlier build. HSE06 relaxed those starts. To find two states that a downhill path joins, one charge's structure is then given the other charge and relaxed. Each method relaxed both states at those spins, and followed each along the line through the minima, with closed shells kept unpolarised. Lower electronic states were searched for at both minima's structures, and not at the other points. The points take a looser SCF tolerance than the default, which moved a test's energy by under 0.2 meV. Where the carrier leaves its orbital on the defect, the difference of the two curves is extended as a straight line. Levels have Kumagai and Oba's correction (Phys. Rev. B 89, 195205), and count from that method's own band edges. The ions beyond the cell are added, as a second vibration that a point charge displaces, to the relaxation energies, Huang–Rhys factors, light, barriers and cross-sections. Cross-sections follow Alkauskas, Yan and Van de Walle (Phys. Rev. B 90, 075202), on each method's anharmonic curves. All take HSE06's electron–phonon coupling with the bands within 26 meV of the edge, uncorrected for the cell's charge, and a point charge's Sommerfeld factor at HSE06's harmonic mean mass. That analysis is by our own code. There is no spin–orbit coupling, dispersion term, vibrational entropy or narrowing of the gap by vibrations.", "lab_check": {"result": "This kind missed most of the marks that were set before it was compared with measurements. Only its levels passed. The figures are HSE06's, mostly for Si, Ge and GaN, and no gate oxide or silicon nitride was checked.", "levels": "Passed in HSE06 and DD-r²SCAN, and missed in the other two. 55 of 57 were found, and missed by 0.13 eV on average (10% of the gap), and by up to 0.67. DD-r²SCAN's missed by 0.13, HISS's by 0.18 and r²SCAN's by 0.28. Differences within a host missed by 0.14 eV, which is 90% of their mean size, though those over 0.2 eV had the right sign in 93% of pairs. The only three in oxides (Ga₂O₃ and ZnO) were all about 0.4 eV too shallow (34 to 71% of their depth). HSE06's gaps of GaN and AlN are 8% too narrow, and the other hybrids' 5 to 16% too wide. Oxides' gaps may be further off.", "relaxation_energies": "Missed. 20 were too large by 0.17 eV on average (53% of the measured mean), as an offset and not a factor, and the other hybrids' were larger still. In GaN about 0.07 eV of that comes from how the measured ones are defined. Changes within a host were good to 28%, and those over 0.1 eV had the right sign in 96% of pairs. Ten phonon energies were 37% too low, largely as they leave out the ions beyond the cell.", "light": "Missed. All 16 energies were too low, by 0.45 eV on average (17%; DD-r²SCAN's missed by 12% and HISS's by 11%) and by up to 1.3 in ZnO, though changes over 0.2 eV within a host all had the right sign. Ten widths in GaN were within 11% on average, but their order was unreliable.", "cross_sections": "Missed badly. 30 of 44 got a value. The 16 that release under three times their relaxation energy were off by a median factor of 10, and by up to 10⁵. The other 14 were off by a median factor of about 6,000, and by up to 10¹⁰ or more, nearly all too low, as were all 7 at attractive centres.", "barriers": "Missed. The cross-sections' own had a value for only 11, which missed by 0.02 eV on average, or as much as their size. Of the 16 classical barriers on the curves, 8 were under 0.1 eV, and the rest were 0.12 to 2.3 eV. So a high barrier or a small cross-section here doesn't show that the real capture is slow."}, "known_error": "A random sample, of 69 levels of 25 defects, was repeated in HSE06 in a cell about twice as large, at one k-point. In gaps over 2 eV the levels moved by 0.3% of the gap on average, the relaxation energies by 1.5% of their mean and the barriers by 5% of theirs. In narrower gaps those were 1.3%, 7% and 27%, the last mostly in a few cases. Cross-sections typically moved under twofold, but at worst by over 10⁵ (in Ge). By the later, fuller set of those repeats, about one in nine distances between the minima, and one in seven Huang–Rhys factors, moved by 10% or more. Searching 26 crossings in all coordinates changed their barriers by about 20% of their mean, and lowered 5 by over 0.1 eV. In a small cell, VASP's HSE06 repeated 172 sums of the two relaxation energies to 0.3% of their mean in the wider gaps, and to 0.5% in the narrower. In one more it ended in another electronic state, and was 55% higher. A barrier that rests on an extended curve is rough. Searching 61 defects again, with three times the random moves, found a lower state at 7 of their 183 stable charges (4%).", "definitions": "Q is the mass-weighted distance along the straight line from the higher charge's minimum (x = 0) to the lower's (x = 1). A charge's relaxation energy is its energy at the other's structure above its own minimum. Its phonon energy is from the cell's curvature along Q about that minimum, and its Huang–Rhys factor counts the phonons in its relaxation. A barrier on the curves is the least classical energy at which the two states meet, with the carrier at its band's edge. Tunnelling or a crossing off the line can make a real activation energy far lower, and a repulsive centre's field adds to it. Marcus's is (released − λ)²/4λ, for the mean relaxation energy λ, where the two are within twofold. A capture is inverted if it releases more than the final charge's relaxation energy. Light's energies are vertical ones, between the level and that band's edge. They're given where they lie in the gap and both charges keep the carrier on the defect, and don't show that it glows. A width is at half height, for a Gaussian. It takes one vibration along the line for all those in the cell, and so is narrower than they would give wherever soft and stiff ones both take part. A cross-section is for direct capture by many phonons alone, into one final structure, and is the coefficient over √(3kT/m), with the density-of-states mass. It leaves out capture through excited or hydrogen-like states, other vibrations, Auger capture and light, so a real one can be far larger. The carrier is taken to be in its band, though many oxides trap holes by themselves. A host's atom between the sites, with an empty site beside it, has sometimes just swung aside by about 1 Å, with its bonds whole. A small v is a vacancy.", "notes_with_values_in_HSE06_unless_they_name_another_method": ["In this host HSE06 traps a hole with no defect, about 0.18 eV from its band's edge. So a defect binds one only by as much as its level is deeper than that."], "band_gap_eV": {"HSE06": 5.29, "DD-r²SCAN": 6.01, "HISS": 6.14, "r²SCAN": 4.15}, "level_above_valence_band_eV": {"HSE06": 1.84, "DD-r²SCAN": 2.22, "HISS": 2.42, "r²SCAN": 1.03}, "distance_between_the_minima_u½Å": {"HSE06": 2.81, "DD-r²SCAN": 2.79, "HISS": 2.84, "r²SCAN": 2.71}, "longest_move_of_an_atom_Å": {"HSE06": 0.33, "DD-r²SCAN": 0.33, "HISS": 0.33, "r²SCAN": 0.32}, "part_of_each_relaxation_energy_from_ions_beyond_the_cell_eV": 0.27, "states": [{"charge": 4, "net_spin_μB": 1, "structure_in_HSE06": "One N lies between the sites, with 2 O at 1.33 to 1.35 Å and 2 Zr at 2.43 to 2.61 Å. A 3-fold site of O is empty, 2.14 Å from the N.", "relaxation_is_a_rough_one_from_an_extended_curve_in": "r²SCAN", "relaxation_energy_eV": {"HSE06": 1.74, "DD-r²SCAN": 1.8, "HISS": 1.91, "r²SCAN": 1.56}, "phonon_energy_meV": {"HSE06": 36, "DD-r²SCAN": 37, "HISS": 37, "r²SCAN": 35}, "Huang_Rhys_factor": {"HSE06": 44.0, "DD-r²SCAN": 45.0, "HISS": 47.0, "r²SCAN": 40.0}}, {"charge": 3, "net_spin_μB": 0, "structure_in_HSE06": "One N lies between the sites, with 2 O at 1.44 to 1.45 Å and 2 Zr at 2.19 to 2.53 Å. A 3-fold site of O is empty, 2.14 Å from the N.", "relaxation_energy_eV": {"HSE06": 1.78, "DD-r²SCAN": 1.81, "HISS": 1.88, "r²SCAN": 1.63}, "phonon_energy_meV": {"HSE06": 53, "DD-r²SCAN": 54, "HISS": 55, "r²SCAN": 51}, "Huang_Rhys_factor": {"HSE06": 31.0, "DD-r²SCAN": 32.0, "HISS": 33.0, "r²SCAN": 30.0}}], "electron_capture": {"reaction": "N_O(+4) + e⁻ → N_O(+3)", "centre": "attractive", "energy_released_eV": {"HSE06": 3.45, "DD-r²SCAN": 3.79, "HISS": 3.72, "r²SCAN": 3.13}, "barrier_on_the_curves_eV": {"HSE06": "not found, as the level stops moving", "DD-r²SCAN": "not found, as the level stops moving", "HISS": "not found, as the level stops moving", "r²SCAN": "not found, as the level stops moving"}, "Marcus's_barrier_eV": {"HSE06": 0.41, "DD-r²SCAN": 0.54, "HISS": 0.44, "r²SCAN": 0.37}, "emitted_light_eV": {"HSE06": 1.67, "DD-r²SCAN": 1.97, "HISS": 1.84, "r²SCAN": 1.49}, "its_width_at_0_K_eV": {"HSE06": 0.52, "DD-r²SCAN": 0.53, "HISS": 0.53, "r²SCAN": 0.52}, "absorbed_light_that_frees_the_carrier_eV": {"HSE06": 5.19, "DD-r²SCAN": 5.59, "HISS": 5.63}, "no_cross_section": "The curves give none."}, "hole_capture": {"reaction": "N_O(+3) + h⁺ → N_O(+4)", "centre": "repulsive", "energy_released_eV": {"HSE06": 1.84, "DD-r²SCAN": 2.22, "HISS": 2.42, "r²SCAN": 1.03}, "barrier_rests_on_an_extended_curve_in": "HSE06 and r²SCAN", "barrier_on_the_curves_eV": {"HSE06": 0.0, "DD-r²SCAN": 0.03, "HISS": 0.04, "r²SCAN": 0.06}, "Marcus's_barrier_eV": {"HSE06": 0.0, "DD-r²SCAN": 0.02, "HISS": 0.04, "r²SCAN": 0.05}, "emitted_light_eV": {"HSE06": 0.1, "DD-r²SCAN": 0.42, "HISS": 0.51}, "absorbed_light_that_frees_the_carrier_eV": {"HSE06": 3.62, "DD-r²SCAN": 4.04, "HISS": 4.3, "r²SCAN": 2.66}, "no_cross_section": "No usable electron–phonon coupling was obtained."}, "agreement_between_methods": {"the_level_lies": {"in the gap's lower half": "HSE06, DD-r²SCAN, HISS and r²SCAN"}, "the_electron's_capture_is": {"inverted": "HSE06, DD-r²SCAN, HISS and r²SCAN"}, "the_hole's_capture_is": {"inverted": "HSE06, DD-r²SCAN and HISS", "not inverted": "r²SCAN"}, "range_of_λ_among_the_hybrids_as_percent_of_its_mean": 8}, "atoms_in_HSE06": {"orbital_that_takes_the_carrier": "By Löwdin's projections at x = 0.5 and one k-point, which can make like atoms differ, it has 52% on N1 (mostly p), 14% on O1 (mostly p), 11% on O2 (mostly p) and 7% on Zr4 (mostly d), and 1% on the half of the atoms that is furthest from the defect.", "bonds_and_near_distances_that_change_most_Å_from_+4_to_+3": ["Zr4–N1 2.608 → 2.189", "Zr7–O1 2.570 → 2.386", "Zr6–N1 3.233 → 3.074", "Zr5–O2 2.345 → 2.201", "N1–O1 1.334 → 1.451", "Zr4–O1 2.294 → 2.180"], "columns": "atom | place at x = 0, in Å from the defect's middle | move to x = 1, in Å | moments at x = 0 and 1, in μB | Bader charges likewise", "nearest_atoms": ["N1 | -0.09 0.90 0.58 | -0.32 -0.03 -0.05 | 0.56 0.00 | 0.19 -0.19", "O1 | -0.28 0.10 1.63 | 0.07 0.04 0.14 | 0.18 0.00 | -0.85 -0.96", "O2 | -0.62 2.10 0.88 | 0.04 0.13 0.04 | 0.13 0.00 | -0.87 -0.93", "O3 | 2.16 -0.48 0.25 | -0.01 0.02 0.02 | 0.00 0.00 | -1.40 -1.40", "Zr1 | 1.37 0.81 -1.36 | -0.05 0.01 0.04 | 0.01 0.00 | 2.72 2.71", "Zr2 | -1.85 -2.08 -0.91 | -0.01 0.01 0.01 | 0.00 0.00 | 2.69 2.69", "Zr3 | 0.97 -1.78 1.41 | -0.02 0.06 0.02 | 0.01 0.00 | 2.70 2.70", "O4 | -0.83 -2.50 0.92 | -0.01 0.02 0.00 | 0.00 0.00 | -1.35 -1.36", "O5 | 0.38 -0.24 -2.88 | -0.02 0.01 0.01 | 0.00 0.00 | -1.36 -1.36", "O6 | -0.36 1.89 -1.72 | 0.01 0.04 -0.02 | 0.01 0.00 | -1.32 -1.31", "O7 | 2.07 2.19 0.10 | -0.02 -0.01 0.02 | 0.02 0.00 | -1.37 -1.38", "Zr4 | -2.37 1.02 1.85 | 0.15 -0.06 -0.09 | 0.01 0.00 | 2.71 2.67", "O8 | -0.41 -3.34 -1.61 | -0.01 0.00 0.00 | 0.00 0.00 | -1.34 -1.34", "Zr5 | 0.98 3.74 1.34 | -0.01 -0.01 0.00 | 0.02 0.00 | 2.72 2.73", "Zr6 | -1.65 3.28 -0.95 | 0.01 0.00 0.02 | 0.01 0.00 | 2.74 2.74", "Zr7 | 0.45 0.70 4.02 | -0.01 0.00 -0.03 | 0.01 0.00 | 2.73 2.74"]}, "curves_in_HSE06": {"columns": "x | Q in u½Å | the cell's energy in eV above its own minimum, of N_O(+4) | of N_O(+3). Brackets mark a point that the curve leaves out, as one charge's electrons are changing their state there or before it, and a dash one that wasn't obtained.", "points": ["-1.31 | -3.69 | 2.620 | (4.617)", "-1.01 | -2.83 | 1.434 | (3.546)", "-0.70 | -1.96 | 0.635 | 2.759", "-0.34 | -0.95 | 0.138 | 2.095", "0.00 | 0.00 | 0.000 | 1.508", "0.25 | 0.70 | 0.075 | 1.018", "0.50 | 1.41 | 0.318 | 0.529", "0.75 | 2.11 | 0.767 | 0.151", "1.00 | 2.81 | 1.466 | 0.000", "1.25 | 3.51 | (2.411) | 0.182", "1.44 | 4.06 | (2.950) | 0.621", "1.65 | 4.65 | – | 1.419", "1.86 | 5.24 | – | 2.618"]}, "host_crystal": {"primitive_cell_Å": ["5.1534 0.0000 -0.0098", "0.0000 5.2249 0.0000", "-0.8617 0.0000 5.2606"], "supercell_matrix": [[-1, -2, -1], [1, -2, 1], [-2, 1, 1]], "nearest_image_Å": 12.5, "means_over_directions_in_r²SCAN": {"optical_permittivity": 4.86, "static_permittivity": 20.1, "mean_longitudinal_optical_phonon_meV": 87}, "masses_of_one_band_and_valley_in_HSE06": {"electron": {"density_of_states": 3.1, "harmonic_mean": 1.4}, "hole": {"density_of_states": 3.3, "harmonic_mean": 2.6}}}, "notes_on_the_results": {"notes_with_values_in_HSE06_unless_they_name_another_method": ["In N_O(+4), N has left its site.", "This N_O(+3) lies 0.15 eV above the lowest that was found at that charge, and so is metastable. The level between the two charges' lowest states is at 1.69 eV from the valence band's edge.", "In N_O(+3), N has left its site.", "N_O(+3) is never the lowest charge (a negative U), by at least 0.16 eV: +4 and +2 are equal at 1.52 eV from the valence band's edge.", "In HSE06, DD-r²SCAN, HISS and r²SCAN the level stops moving along the line before it reaches the conduction band. An excited state, which an extended curve may follow, or other motions could still take it there, so this doesn't show that electrons are captured slowly."]}, "run_times": ["HSE06 relaxation and search for lower electronic states in our DFT code, 4 runs (144 atoms): 25 to 27 s each on one H100.", "HSE06 in our DFT code: both charges' relaxations, the points of both curves, and the searches for lower electronic states (144 atoms): 163 s on one H100.", "HSE06 relaxation of the perfect supercell, and band edges in the primitive cell, in our DFT code (144 atoms): 16 s on one H200.", "HSE06 electron–phonon couplings with the band edges in our DFT code (144 atoms): 120 s on one H100.", "DD-r²SCAN in our DFT code: both charges' relaxations, the points of both curves, and the searches for lower electronic states (144 atoms): 214 s on one H100.", "DD-r²SCAN relaxation of the perfect supercell, and band edges in the primitive cell, in our DFT code (144 atoms): 24 s on one H200.", "HISS in our DFT code: both charges' relaxations, the points of both curves, and the searches for lower electronic states (144 atoms): 267 s on one H100.", "HISS relaxation of the perfect supercell, and band edges in the primitive cell, in our DFT code (144 atoms): 33 s on one H200.", "r²SCAN in our DFT code: both charges' relaxations, the points of both curves, and the searches for lower electronic states (144 atoms): 809 s on 32 vCPUs (AMD EPYC 9755).", "r²SCAN relaxation of the perfect supercell, and band edges in the primitive cell, in our DFT code (144 atoms): 12 s on 32 vCPUs (AMD EPYC)."]}